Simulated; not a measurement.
{"title": "Ligand swap with a co-reactant, on α-cristobalite SiO₂(101) with 4.9 single silanols per nm²: first TaF₅ monomer binds at O–H and loses F as HF; and in this step BEt₃ swaps Et for the grafted group's F", "sort": "ligand swap with a co-reactant", "process": "Steps of this sort occur in a co-reactant's half-cycle of atomic layer deposition. These molecules and this surface are one of many combinations that were calculated for comparison, and need not be a working process.", "equation": "O–TaF₄* + BEt₃ → O–TaEtF₃* + BEt₂F", "notation": "A star marks what is bound to the surface. The atoms before a grafted atom count the surface's hydrogens that its ligands have taken, and it may be bonded to more. Et is ethyl.", "surface": "α-cristobalite SiO₂(101) with 4.9 single silanols per nm², carrying the product of O–H* + TaF₅ → O–TaF₄* + HF. Its Ta atom is bonded to one O and one OH of the face's own", "molecules": ["TaF₅, tantalum pentafluoride", "BEt₃, triethylborane"], "series": [{"series": "on α-cristobalite SiO₂(101) with 4.9 single silanols per nm²: first TaL₅ binds at O–H and loses L as HL; and in this step BEt₃ swaps Et for the grafted group's L", "what_changes": "the ligand L", "here": "F"}, {"series": "on α-cristobalite SiO₂(101) with 4.9 single silanols per nm²: first TaF₅ monomer binds at O–H and loses F as HF; and in this step a molecule swaps Et for the grafted group's F", "what_changes": "the molecule", "here": "BEt₃"}], "method": {"slab": "The slab was cut from the bulk crystal, with two sheets of tetrahedra. Its lowest layers are held at the bulk's places, and their cut bonds are capped with H. Its top was annealed with the learned potential PET-MAD-S 1.6, and r²SCAN+rVV10 then chose among several forms. The cell has r²SCAN+rVV10's own lattice constants. For this record DFT relaxed all but the 40 held atoms of the slab's 116 (TaSi₃₂H₁₅O₆₄F₄), in a periodic cell of 12.86 by 12.86 Å at 99° (1.63 nm²) that is 27.5 Å high. Any DFT that went into making the slab beforehand, as for its lattice constants, was done in our DFT code, another plane-wave PAW code.", "dft": "Plane-wave PAW DFT in VASP 6.6.1, with a cutoff of 500 eV, the Γ point alone, Gaussian smearing of 0.01 eV and a dipole correction. Each gas is one molecule in a box, at the same cutoff. The PAW datasets are VASP's B_GW, C_GW_new, F_GW_new, H_GW, O_GW_new, Si and Ta_sv_GW, whose projectors are applied in real space on slabs. Structures were converged on r²SCAN+rVV10's own forces, to 0.03 eV/Å unless a doubt says otherwise, by our optimiser, in which a learned potential only chooses the next point. Each energy is then a single point from a fresh start, with its total moment held at a whole number. Where a closed shell on a slab had orbitals that polarise easily, or a narrow gap, a start with opposed moments was tried too, and a triplet if that won, if the gap was narrow or, in r²SCAN+rVV10, if one atom had filled and empty levels close together. A molecule with a small gap was tried at other total moments. Other methods began from r²SCAN+rVV10's moments, and on a slab kept an open shell's total. The lowest state is given, and that search can miss a lower one. The values in HSE06-D3(BJ), rev-vdW-DF2 and RPBE are such single points on r²SCAN+rVV10's structures, and not those methods' own minima or saddles. RPBE has no dispersion term, so can put a state that dispersion binds, as it does a large adsorbed molecule, far too high. Short launches in RPBE start each run, seed its spins, and print the charges of r²SCAN+rVV10's orbitals, which they then hold still. Their energies and forces, of which VASP can warn, aren't used.", "search": "Paths were searched with the potential PET-MAD (PET-MAD-S 1.6, learned from r²SCAN without spin), with D3(BJ) added. From 4 choices of reacting atoms it relaxed 293 poses with the bonds half made, tried to climb from 35 of them to saddles, and drove the bonds from 20 other starts, and found 53 paths, repeats included. A second learned potential made 157 further searches for saddles and relaxed 200 poses of the adsorbed gas. 5 of the lowest paths were then tried in DFT. The record gives one that runs downhill from the gas if there is one, and otherwise the lowest, preferring those without side reactions. Each saddle has a negative curvature in DFT, and was followed down on both sides. A lower path, or another reaction altogether, may exist. Any barrier between the gas and the path's start wasn't searched for in DFT.", "zero_point_terms": "They are harmonic, from the vibrations of 14 atoms at and around the reacting bonds, with all the others held. Each is for r²SCAN+rVV10's own states, and needn't suit a method whose value is between others. None is given for a value whose free molecule isn't wholly among those atoms. DFT's are from central differences of 0.03 Å, which soften the turning of an X–H, so that a free H₂'s or HF's reads up to about 200i cm⁻¹. "}, "known_errors": ["This sort of step hasn't been checked against measurements. Where 17 of our saddles' energies from the gas were set against experiments, mostly for small molecules on silicon and metals, r²SCAN+rVV10 was off by 0.38 eV on average (70% of their mean size), and too low in 16. On the same structures the error was 0.30 eV (55%) in rev-vdW-DF2, 0.28 eV (51%) in RPBE. These checks, and any counts of repeated searches, are from calculations in our DFT code, another code. On our DFT code's structures for 81 cases, VASP's barriers and energies differed from that code's by a mean 0.016 eV in r²SCAN+rVV10 (1.4% of their mean size), by 0.009 eV or less in HSE06-D3(BJ) and RPBE (under 1%), and by 0.031 eV in rev-vdW-DF2 (3%). In the 38 quickest of 64 cases that were repeated whole, r²SCAN+rVV10's values differed by a median 0.013 eV (1%). But three of those searches ended with another path or site, and had values up to fourfold, or 1.5 eV, apart.", "In 97 random steps of this kind, searched with one potential, a second search with twice the tries found a path more than 0.1 eV lower, or one with no barrier, in 16, where barriers averaged 0.9 eV. Three slower ones hadn't ended, and neither search can find a mechanism that wasn't among its routes.", "In our DFT code, a finer k-mesh moved barriers and reaction energies by under 0.01 eV on average (under 1%), and by 0.17 eV at most.", "Energies are electronic ones, extrapolated to no smearing, with no zero-point, thermal or entropy terms and no spin–orbit coupling. They hold for this slab and coverage, and the slab's size wasn't varied for this case."], "reacting_bonds": {"site_and_mechanism": "through a ring of four atoms", "bonds_to_form": ["Ta112–C119", "B117–F113"], "bonds_to_break": ["C119–B117"], "bonds_free_to_break_or_stay": ["Ta112–F113"]}, "outcome": "One saddle was found on the path.", "values": [{"quantity": "barrier", "definition": "The energy of the saddle less that of the adsorbed complex. The path itself starts 0.03 eV above the latter, and no barrier between those two was calculated.", "eV": {"r²SCAN+rVV10": 1.05, "HSE06-D3(BJ)": 1.15, "rev-vdW-DF2": 1.12, "RPBE": 1.42}, "agreement": "The slab's 3 methods with dispersion span 0.10 eV, or 10% of r²SCAN+rVV10's value.", "zero_point_term_to_add_eV": {"r²SCAN+rVV10": -0.04}}, {"quantity": "saddle's energy from the gas", "definition": "The energy of the saddle less that of the reactants apart. It's negative where the saddle lies below the gas's level.", "eV": {"r²SCAN+rVV10": 0.5, "HSE06-D3(BJ)": 0.59, "rev-vdW-DF2": 0.63, "RPBE": 1.93}, "agreement": "The slab's 3 methods with dispersion agree on the sign, and span 0.13 eV, or 26% of r²SCAN+rVV10's value. RPBE, without dispersion, has the same sign as r²SCAN+rVV10."}, {"quantity": "reverse barrier", "definition": "The energy of the saddle less that of the path's end.", "eV": {"r²SCAN+rVV10": 0.83, "HSE06-D3(BJ)": 1.04, "rev-vdW-DF2": 0.91, "RPBE": 1.41}, "agreement": "The slab's 3 methods with dispersion span 0.21 eV, or 25% of r²SCAN+rVV10's value.", "zero_point_term_to_add_eV": {"r²SCAN+rVV10": 0.0}}, {"quantity": "largest rise", "definition": "Each method's own largest rise from one state to a later one, between the reactants and the products, among the states that it calculated. In r²SCAN+rVV10 it's from the adsorbed complex to the saddle.", "eV": {"r²SCAN+rVV10": 1.05, "HSE06-D3(BJ)": 1.15, "rev-vdW-DF2": 1.12, "RPBE": 1.93}, "agreement": "The slab's 3 methods with dispersion span 0.10 eV, or 10% of r²SCAN+rVV10's value.", "zero_point_term_to_add_eV": {"r²SCAN+rVV10": -0.04}}, {"quantity": "adsorption energy", "definition": "The energy of the adsorbed complex less that of the reactants apart. It's negative where the gas binds, before it reacts. Only places near the reacting sites were searched.", "eV": {"r²SCAN+rVV10": -0.55, "HSE06-D3(BJ)": -0.56, "rev-vdW-DF2": -0.49, "RPBE": 0.51}, "agreement": "The slab's 3 methods with dispersion agree on the sign, and span 0.07 eV, or 13% of r²SCAN+rVV10's value. RPBE, without dispersion, has the opposite sign to r²SCAN+rVV10."}, {"quantity": "reaction energy", "definition": "The energy of the products apart less that of the reactants apart. It's negative where the step releases energy. The surface after was relaxed from this path's end, and may not be in its lowest form.", "eV": {"r²SCAN+rVV10": 0.26, "HSE06-D3(BJ)": 0.14, "rev-vdW-DF2": 0.25, "RPBE": 0.27}, "agreement": "The slab's 3 methods with dispersion agree on the sign, and span 0.12 eV, or 46% of r²SCAN+rVV10's value. RPBE, without dispersion, has the same sign as r²SCAN+rVV10."}, {"quantity": "reaction energy before anything leaves", "definition": "The energy of the path's end less that of the reactants apart.", "eV": {"r²SCAN+rVV10": -0.33, "HSE06-D3(BJ)": -0.46, "rev-vdW-DF2": -0.28, "RPBE": 0.52}, "agreement": "The slab's 3 methods with dispersion agree on the sign, and span 0.18 eV, or 55% of r²SCAN+rVV10's value. RPBE, without dispersion, has the opposite sign to r²SCAN+rVV10."}, {"quantity": "desorption energy of what leaves", "definition": "The energy of the products apart less that of the path's end. It includes the surface's relaxation afterwards, and no barrier to it was searched for.", "eV": {"r²SCAN+rVV10": 0.59, "HSE06-D3(BJ)": 0.6, "rev-vdW-DF2": 0.53, "RPBE": -0.25}, "agreement": "The slab's 3 methods with dispersion agree on the sign, and span 0.07 eV, or 12% of r²SCAN+rVV10's value. RPBE, without dispersion, has the opposite sign to r²SCAN+rVV10."}], "notes": ["A separate search over sites and conformers found no product of this equation alone that lies more than 0.05 eV below this path's.", "No rate is given, since the barrier or the vibrations that were calculated don't support one.", "HSE06-D3(BJ)'s exact exchange is on VASP's coarser grid (PRECFOCK = Fast). "], "states": {"about": "All of these are r²SCAN+rVV10's, unless a key names another method. An atom's number is its place in the cell, and a bonded neighbour is any atom within about 1.3 times the sum of the covalent radii, which at a saddle can be a mere contact. Energies count from the surface before the step, with any arriving gas far away. An imaginary wavenumber is from DFT's curvature along a direction that the optimiser's model gave, so its size is roughly a lower limit. Stiff vibrations are the harmonic ones above 1300 cm⁻¹, of the atoms around the reacting bonds alone. A slab's gap and edges are those of the whole thin slab at its k-points, surface states and underside included, so they aren't the material's own. Where a molecule has no bound empty level, its LUMO is a state of its box. The dipole is the whole cell's, and is positive where its positive end is on top. Bader's charges are from VASP's smooth valence density, in basins that critic2 found, and in tests lay up to 0.23 e from those of our DFT code (about 6% of Si's, and 10% of H's). ", "in_order": [{"state": "the surface before the step", "is": "a minimum", "lengths_Å": {"Ta112–F113": 1.84}, "bonded_neighbours_Å": {"Ta112": "F113 1.84, F116 1.89, F115 1.90, F114 1.91, O98 1.91, O104 2.29", "F113": "Ta112 1.84"}, "bader_charges_e": {"Ta112": 3.14, "F113": -0.6}, "gap_eV": {"r²SCAN+rVV10": 5.0, "HSE06-D3(BJ)": 6.3}, "band_edges_from_the_vacuum_eV": {"r²SCAN+rVV10": {"highest_filled": -8.42, "lowest_empty": -3.42}, "HSE06-D3(BJ)": {"highest_filled": -9.36, "lowest_empty": -3.06}}, "dipole_e_Å": -0.36}, {"state": "the arriving gas", "is": "a molecule of BC₆H₁₅", "lengths_Å": {"C119–B117": 1.57}, "stiff_vibrations_per_cm": [1469, 3005, 3051], "bonded_neighbours_Å": {"B117": "C126 1.57, C133 1.57, C119 1.57", "C119": "H123 1.10, H124 1.10, C118 1.54, B117 1.57"}, "bader_charges_e": {"B117": 1.97, "C119": -0.58}, "homo_lumo_gap_eV": {"r²SCAN+rVV10": 5.99, "HSE06-D3(BJ)": 6.82}}, {"state": "the adsorbed complex", "is": "a minimum off the path, the lowest that was found with the gas whole, which may lie at another site", "energy_eV": -0.55, "lengths_Å": {"C119–B117": 1.57, "H136–H111": 1.96, "C132–H111": 2.45}, "stiff_vibrations_per_cm": [1476, 3022, 3069], "bonded_neighbours_Å": {"H111": "O107 0.96", "B117": "C119 1.57, C126 1.57, C133 1.58", "C119": "H123 1.09, H124 1.10, C118 1.55, B117 1.57", "C132": "H134 1.09, H135 1.09, H136 1.10, C133 1.53", "H136": "C132 1.10"}, "bader_charges_e": {"H111": 0.7, "B117": 1.96, "C119": -0.59, "C132": 0.12, "H136": -0.08, "sum over the atoms from the gas": 0.02}, "gap_eV": {"r²SCAN+rVV10": 3.52, "HSE06-D3(BJ)": 4.55}, "dipole_e_Å": -0.22}, {"state": "the path's start", "is": "a minimum", "energy_eV": -0.52, "lengths_Å": {"Ta112–C119": 4.56, "B117–F113": 2.6, "C119–B117": 1.57, "Ta112–F113": 1.85}}, {"state": "the saddle", "is": "a saddle", "energy_eV": 0.5, "lengths_Å": {"Ta112–C119": 2.32, "B117–F113": 1.5, "C119–B117": 2.02, "Ta112–F113": 2.1}, "angles_deg": {"B117–C119–Ta112": 83, "F113–Ta112–C119": 74, "C119–B117–F113": 97, "Ta112–F113–B117": 106}, "stiff_vibrations_per_cm": [1427, 2961, 3010], "bonded_neighbours_Å": {"Ta112": "F116 1.88, F115 1.92, F114 1.93, F113 2.10, O98 1.91, O104 2.42, C119 2.32", "F113": "B117 1.50, Ta112 2.10", "B117": "F113 1.50, C133 1.57, C126 1.58, C119 2.02", "C119": "H124 1.10, H123 1.10, C118 1.53, B117 2.02, Ta112 2.32"}, "bader_charges_e": {"Ta112": 3.02, "F113": -0.81, "B117": 2.02, "C119": -0.48}, "gap_eV": {"r²SCAN+rVV10": 4.09, "HSE06-D3(BJ)": 5.13}, "dipole_e_Å": -0.05}, {"state": "the path's end", "is": "a minimum", "energy_eV": -0.33, "lengths_Å": {"Ta112–C119": 2.11, "B117–F113": 1.35, "C119–B117": 4.63, "Ta112–F113": 4.65}, "stiff_vibrations_per_cm": [1391, 2987, 3036], "bonded_neighbours_Å": {"Ta112": "F116 1.89, F115 1.90, F114 1.91, O98 1.90, O104 2.49, C119 2.11", "F113": "B117 1.35", "B117": "F113 1.35, C126 1.56, C133 1.56", "C119": "H124 1.10, H123 1.10, C118 1.53, Ta112 2.11"}, "bader_charges_e": {"Ta112": 2.91, "F113": -0.85, "B117": 2.12, "C119": -0.38}, "gap_eV": {"r²SCAN+rVV10": 4.05, "HSE06-D3(BJ)": 5.18}, "dipole_e_Å": 0.08}, {"state": "the surface after the step", "is": "a minimum", "lengths_Å": {"Ta112–C119": 2.11}, "stiff_vibrations_per_cm": [1394, 2987, 3034], "bonded_neighbours_Å": {"Ta112": "F116 1.89, F115 1.90, F114 1.91, O98 1.90, O104 2.50, C119 2.11", "C119": "H123 1.10, H124 1.10, C118 1.53, Ta112 2.11"}, "bader_charges_e": {"Ta112": 2.91, "C119": -0.4}, "gap_eV": {"r²SCAN+rVV10": 4.43, "HSE06-D3(BJ)": 5.5}, "band_edges_from_the_vacuum_eV": {"r²SCAN+rVV10": {"highest_filled": -7.61, "lowest_empty": -3.18}, "HSE06-D3(BJ)": {"highest_filled": -8.3, "lowest_empty": -2.81}}, "dipole_e_Å": 0.0}, {"state": "the leaving gas", "is": "a molecule of BC₄H₁₀F", "lengths_Å": {"B117–F113": 1.34}, "bonded_neighbours_Å": {"F113": "B117 1.34", "B117": "F113 1.34, C133 1.57, C126 1.57"}, "bader_charges_e": {"F113": -0.84, "B117": 2.15}, "homo_lumo_gap_eV": {"r²SCAN+rVV10": 6.5, "HSE06-D3(BJ)": 7.23}}]}, "structures": {"about": "Positions in Å of the reacting groups and the atoms that hold them, with the vacuum along +z. The slab is periodic in its plane, so two bonded atoms may be printed a cell apart. The minima and saddles are r²SCAN+rVV10's.", "the path's start": "O98 1.68 11.19 13.85; O104 4.65 11.40 14.10; Ta112 2.79 11.30 15.41; F113 1.42 11.24 16.64; F114 3.15 9.44 15.26; F115 2.91 13.19 15.23; F116 4.13 11.35 16.73; B117 -1.11 10.73 16.97; C118 -0.59 8.60 15.45; C119 -0.99 9.17 16.81; H120 0.41 8.93 15.15; H121 -0.57 7.50 15.46; H122 -1.29 8.90 14.66; H123 -1.99 8.79 17.07; H124 -0.35 8.75 17.60; C125 -1.05 12.84 18.58; C126 -1.10 11.33 18.42; H127 -1.04 13.15 19.63; H128 -1.91 13.32 18.10; H129 -0.15 13.26 18.11; H130 -2.00 10.93 18.92; H131 -0.27 10.86 18.99; C132 -3.04 11.65 15.69; C133 -1.50 11.63 15.74; H134 -3.46 12.09 16.60; H135 -3.42 12.24 14.85; H136 -3.44 10.64 15.59; H137 -1.13 12.66 15.85; H138 -1.11 11.24 14.79", "the saddle": "O98 1.64 11.18 13.81; O104 4.70 11.62 14.22; Ta112 2.62 11.40 15.43; F113 1.03 12.57 16.17; F114 3.51 9.71 15.23; F115 2.96 13.25 15.06; F116 3.51 11.61 17.08; B117 0.09 11.61 16.83; C118 0.70 8.85 15.49; C119 1.16 9.93 16.48; H120 1.51 8.53 14.84; H121 0.33 7.97 16.01; H122 -0.11 9.21 14.85; H123 0.37 9.97 17.25; H124 1.98 9.57 17.12; C125 -0.51 13.28 18.69; C126 0.09 11.90 18.38; H127 -0.48 13.49 19.76; H128 -1.55 13.34 18.36; H129 0.05 14.07 18.18; H130 -0.48 11.13 18.91; H131 1.12 11.84 18.77; C132 -2.27 10.52 16.52; C133 -1.22 11.48 15.96; H134 -2.58 10.83 17.52; H135 -3.15 10.48 15.89; H136 -1.89 9.50 16.60; H137 -1.64 12.49 15.90; H138 -0.98 11.22 14.92", "the path's end": "O98 1.64 11.19 13.80; O104 4.72 11.69 14.23; Ta112 2.61 11.17 15.44; F113 -1.67 12.84 16.14; F114 3.19 9.40 15.06; F115 2.51 13.07 15.53; F116 3.95 11.23 16.77; B117 -3.02 12.92 16.20; C118 -0.09 9.76 16.03; C119 0.98 10.65 16.68; H120 0.35 8.86 15.59; H121 -0.83 9.45 16.76; H122 -0.61 10.30 15.23; H123 0.54 11.59 17.04; H124 1.43 10.16 17.55; C125 -2.90 15.46 16.88; C126 -3.62 14.12 17.00; H127 -3.22 16.17 17.65; H128 -3.12 15.91 15.91; H129 -1.81 15.34 16.96; H130 -4.69 14.24 16.80; H131 -3.58 13.77 18.05; C132 -5.29 11.61 15.91; C133 -3.81 11.74 15.55; H134 -5.84 12.51 15.61; H135 -5.73 10.73 15.41; H136 -5.45 11.47 16.98; H137 -3.71 11.87 14.46; H138 -3.29 10.79 15.75"}, "run_times": ["search for the lowest product with the learned potential PET-MAD and D3(BJ), 2 runs (118 to 138 atoms): 459 to 775 s each on 16 vCPUs (AMD EPYC, Intel Xeon).", "first guesses at the step's saddles with the learned potential PET-MAD and D3(BJ), 2 runs (118 to 138 atoms): 335 to 594 s each on 16 vCPUs (Intel Xeon).", "relaxations with a learned potential, and not DFT, 3 runs (116 to 138 atoms): 36 to 49 s each on one shared H100.", "checks of the proposed structures with the learned potential PET-MAD and D3(BJ), 3 runs (118 to 138 atoms): 32 to 221 s each on 8 vCPUs (AMD EPYC, Intel Xeon).", "r²SCAN+rVV10 relaxation in VASP, with the learned potential PET-MAD choosing the steps, 15 runs (112 to 138 atoms): 262 to 997 s each on 32 vCPUs (AMD EPYC, Intel Xeon).", "r²SCAN+rVV10 single point in VASP, after a rough start in RPBE, 18 runs (112 to 138 atoms): 289 to 1,355 s each on 32 vCPUs (AMD EPYC, Intel Xeon).", "r²SCAN+rVV10 relaxation of a molecule in VASP, with the learned potential PET-MAD choosing the steps, 3 runs (6 to 22 atoms): 219 to 3,601 s each on 8 vCPUs (AMD EPYC).", "r²SCAN+rVV10 single point of a molecule in VASP, after a rough start in RPBE, 3 runs (6 to 22 atoms): 183 to 248 s each on 8 vCPUs (AMD EPYC).", "search for the step's paths with the learned potential PET-MAD and D3(BJ) (138 atoms): 6,888 s on 16 vCPUs (AMD EPYC).", "searches for saddles and their ends with a learned potential, and not DFT, 3 runs (138 atoms): 27 to 254 s each on one shared H100.", "turning groups about their bonds, with no energies: 3 s on 4 vCPUs (AMD EPYC).", "r²SCAN+rVV10 search for saddles and their ends in VASP, with the learned potential PET-MAD choosing the steps (138 atoms): 6,278 s on 32 vCPUs (AMD EPYC).", "rev-vdW-DF2 single point of a molecule in VASP, after a rough start in RPBE, 2 runs (16 to 22 atoms): 77 to 153 s each on 8 vCPUs (Intel Xeon).", "RPBE single point of a molecule in VASP, after a rough start in RPBE, 2 runs (16 to 22 atoms): 35 to 60 s each on 8 vCPUs (AMD EPYC).", "HSE06-D3(BJ) single point of a molecule in VASP, after a rough start in RPBE, 2 runs (16 to 22 atoms): 72 to 93 s each on 8 vCPUs (AMD EPYC).", "rev-vdW-DF2 single point in VASP, after a rough start in RPBE, 5 runs (116 to 138 atoms): 300 to 911 s each on 16 vCPUs (AMD EPYC, Intel Xeon).", "RPBE single point in VASP, after a rough start in RPBE, 5 runs (116 to 138 atoms): 163 to 721 s each on 16 vCPUs (AMD EPYC).", "HSE06-D3(BJ) single point in VASP, after a rough start in RPBE, 5 runs (116 to 138 atoms): 537 to 2,837 s each on 32 vCPUs (AMD EPYC, Intel Xeon).", "r²SCAN+rVV10 force constants by finite differences in VASP, 5 runs (116 to 138 atoms): 3,750 to 11,286 s each on 32 vCPUs (AMD EPYC, Intel Xeon).", "r²SCAN+rVV10 force constants by finite differences in VASP, 2 runs (16 to 22 atoms): 1,375 to 3,223 s each on 8 vCPUs (Intel Xeon)."]}